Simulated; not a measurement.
{"formula": "BaTeS3", "space_group": "Pnma", "property": "point defect", "of": {"defect": "P on S's site", "site": ["S", "8d", 0.1232, 0.514, 0.8416]}, "method": {"name": "r²SCAN+rVV10 supercell at one k-point, searched from several starting structures in PBEsol, corrected for its size, and set against HSE06's band edges", "program": "VASP 6.6.1, with our DFT code for the band edges and the permittivity, and pydefect 0.10.1 for the correction", "known_error": "Twenty-four acceptors' levels were 0.26 eV from measured ones on average, and mostly too deep, and localised holes were up to 0.8 eV too deep; formation energies were 0.5 eV off for Schottky and Frenkel pairs, nearly all in halides, and a like calculation of neutral oxygen vacancies was 0.8 eV off."}, "notes": ["Charges from +3 to −1 were calculated, in a supercell of 60 atoms whose images lie 10.2 Å apart. There, at one mean-value k-point, away from Γ, VASP relaxed 17 defect structures with PBEsol, and then, with r²SCAN+rVV10, the best at each charge that the defect held. A relaxation stops, often at its first step in the second functional, once it is predicted to gain under 4 meV more in the first or 8 meV in the second, and that gain is counted. One that runs out of steps may have up to 50 meV left. The size correction (after Kumagai and Oba) uses a static permittivity of 11.0 to 17.4 by axis. Of two sites it is on the one that is lowest at a charge of −1, by 0.02 eV in PBEsol. Its other charges were started only there, and on another site its levels may differ.", "The remaining notes are on the crystal's structure and ground state.", "The gap in r²SCAN+rVV10 is typically 20 to 30% too narrow, by our tests."], "caution": "Some of these results are doubtful; see the notes after them.", "values": {"host_band_gap_eV": 2.68, "stable_charges": [3, 2, 1, 0, -1], "transition_levels": [{"charges": "+3/+2", "above_valence_band_eV": 0.82, "below_conduction_band_eV": 1.86}, {"charges": "+2/+1", "above_valence_band_eV": 1.01, "below_conduction_band_eV": 1.67}, {"charges": "+1/0", "above_valence_band_eV": null, "below_conduction_band_eV": null}, {"charges": "0/-1", "above_valence_band_eV": 1.42, "below_conduction_band_eV": 1.26, "kind": "hole localised at the defect"}], "formation_energy_with_fermi_level_at_valence_band_top_eV": {"+3": 0.6, "+2": 1.43, "+1": 2.43, "0": 3.47, "-1": 4.89}, "formation_energy_with_fermi_level_in_mid_gap_eV": 3.47, "growth_for_these_energies": {"favours_the_defect": "most", "chemical_potentials_from_elements_at_0_K_eV": {"P": -1.82, "S": -0.28}, "in_equilibrium_with": ["elemental Te", "solid BaS from the Materials Project", "solid Ba₃P₂S₈ from the Materials Project"]}, "unpaired_electrons": {"+3": 0, "+2": 1, "+1": 0, "0": 1, "-1": 0}, "capture_of_a_carrier": {"charge_before": 0, "captures": "electron", "zero_phonon_line_eV": 1.26, "relaxation_energy_eV": 0.46, "mean_phonon_energy_meV": 24, "huang_rhys_factor": 18.9, "classical_barrier_to_nonradiative_capture_eV": 0.36, "emission_peak_if_radiative_eV": 0.81, "emission_width_at_300_K_eV": 0.37}}, "structure": {"cell": {"a": 7.435, "b": 6.912, "c": 10.981}, "sites": [["Ba", "4c", 0.245, 0.25, 0.0869], ["Te", "4c", 0.4767, 0.25, 0.7552], ["S", "4c", 0.1309, 0.25, 0.5556], ["S", "8d", 0.1232, 0.514, 0.8416]], "relaxed_in": "r²SCAN+rVV10", "starting_structure": "a calculated one from the Materials Project"}, "ground_state": {"method": "r²SCAN+rVV10", "program": "our DFT code", "energy_above_hull_meV_per_atom": 0, "magnetic_order": "none"}, "notes_on_the_results": {"notes": ["Aligned by the mean electrostatic potential, HSE06's valence-band top lies 0.33 eV below r²SCAN+rVV10's, and its conduction-band bottom 0.25 eV above r²SCAN+rVV10's, whose gap is 2.11 eV with the supercell's settings. These values leave out spin–orbit coupling, which narrows the ground state's gap by 0.03 eV. Unless it is said below, a deep level stays put while those edges move, so its depth changes by that edge's shift.", "The level (+1/0) isn't settled, since if the localised hole comes out too deep, it comes out too near the valence band. The crossing (+1/−1) doesn't depend on that, and lies 1.23 eV above the valence-band top. At the level (0/−1) the hole is localised on a single Te (one with 2 S neighbours). Its energy is taken from the orbital that it empties, in the distorted cell with that orbital filled, since r²SCAN would spread it out, and moves with the valence-band top from r²SCAN to HSE06.", "At a charge of −1, it has 1 S at 2.07 Å, 2 Te at 2.49 to 2.92 Å and 1 Ba at 3.19 Å, where S had 2 Te at 2.38 to 3.34 Å and 3 Ba at 3.28 to 3.38 Å (of which 2 Ba are now 3.90 to 4.01 Å away), and lies 0.5 Å off the site, and one S atom has moved 1.5 Å towards the defect's site. At a charge of +1, it has 1 S at 2.08 Å, 2 Te at 2.56 to 3.16 Å and 1 Ba at 3.32 Å, where S had 2 Te at 2.38 to 3.34 Å and 3 Ba at 3.28 to 3.38 Å (of which 2 Ba are now 3.66 Å away), and lies 0.4 Å off the site, and one S atom has moved 1.2 Å towards the defect's site. At a charge of +2, with one unpaired electron and 53% of the atoms' spin on one Te, it has 2 S at 2.03 to 2.06 Å, 1 Te at 3.26 Å and 1 Ba at 3.40 Å, where S had 2 Te at 2.38 to 3.34 Å and 3 Ba at 3.28 to 3.38 Å (of which 2 Ba are now 4.06 to 4.21 Å away and 1 Te is now 2.92 Å away), and lies 1.2 Å off the site, and 2 S atoms have moved 0.9 to 1.1 Å towards the defect's site. At a charge of +3, it has 2 S at 2.05 Å, 1 Te at 3.28 Å and 1 Ba at 3.45 Å, where S had 2 Te at 2.38 to 3.34 Å and 3 Ba at 3.28 to 3.38 Å (of which 2 Ba are now 4.00 to 4.29 Å away and 1 Te is now 2.93 Å away), and lies 1.3 Å off the site, and one S atom has moved 1.1 Å towards the defect's site. At a charge of 0 the defect has the localised hole. 48% of its orbital is on one Te, with 31% in all on three S nearby. The Te's 2 bonds to S, of 2.44 Å, shorten by 0.07 Å. Farther out, one S at 3.61 Å moves most, by 0.24 Å inwards.", "At a charge of 0 the defect can capture an electron from the conduction-band bottom, which frees 1.26 eV. The atoms then move, by 5.2 amu^½ Å in mass-weighted distance, and give 0.46 eV to phonons, so the emission peaks at 0.81 eV. Of that relaxation, 0.20 eV is the correction for the cell's size, mostly for the ions' polarisation beyond it. The motion and its forces are only those within the cell. By the forces that set off that motion, the phonons' mean energy is 24 meV, and so the Huang–Rhys factor is 19. That makes the band 0.25 eV wide at half its height in the cold, and 0.37 eV at 300 K. The two states' parabolas cross 0.36 eV up, which is the classical barrier to capture without light. Any error in HSE06's gap passes into these energies. Stiff modes rule the phonons' mean energy, so the Huang–Rhys factor is a lower bound. The electron is taken from its band's edge, though by this method it first traps itself in this crystal, by 0.16 eV, which would lower the zero-phonon line by as much. In our tests in GaN, this method's emission peaks were 0.15 to 0.9 eV too low.", "Whether the perfect crystal traps a hole as deeply isn't known.", "These numbers aren't settled, and are only for information. Counted from the valence-band top, the runs put the level (+1/0) at 1.04 eV.", "The charges +2, +1 and 0 are stable by 0.19 eV at most, which is within this method's error, so they may not all be stable. Only the nearest neighbours are listed, so longer bonds may be left out. HSE06 often makes so wide a gap too narrow, by a few tenths of an eV or, in the widest, by over 2 eV, so levels may lie further from one edge or both than is given, and one just inside the true gap may be missed. The edges' error also passes into the formation energies of charged states, and of those with a shallow or localised carrier."]}, "run_times": {"this_property": ["Our DFT code, r²SCAN single point, 2 runs (20 atoms): 11 s (24 k-points) and 19 s (72 k-points) on 4 vCPUs (AMD EPYC).", "Our DFT code, r²SCAN single point with band energies, 2 runs (20 atoms, 24 k-points): 7 s (bands at 16 k-points) and 10 s (bands at 44 k-points) on 16 vCPUs (AMD EPYC).", "Our DFT code, r²SCAN single point with band energies (20 atoms, 24 k-points, bands at 14 k-points): 16 s on 4 vCPUs (AMD EPYC).", "Our DFT code, HSE06 single point with band energies (20 atoms, 24 k-points, bands at 3 k-points): 2.4 min on 32 vCPUs (AMD EPYC).", "Our DFT code, r²SCAN single point with band energies (20 atoms, 54 k-points, bands at 4 k-points): 27 s on 4 vCPUs (AMD EPYC).", "Our DFT code, r²SCAN DFPT Γ-point phonons, permittivity and Born charges with their ground state (20 atoms, 36 k-points, 75-point k-mesh for the density and further k-points of its own for the field's response): 2.1 min on 16 vCPUs (AMD EPYC).", "Our DFT code, r²SCAN DFPT Γ-point phonons with their ground state (20 atoms, 96 k-points): 2.2 min on 16 vCPUs (AMD EPYC).", "pydefect, finite-size charge corrections, 22 runs: 2 to 3 s each on 4 vCPUs (Intel Xeon), summing to 47 s.", "Its runs, timed or not, include those on the perfect crystal, and any on an element, but not those behind its hull of competing phases."]}}